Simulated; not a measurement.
{"material": "amorphous SiO₂/largely crystalline HfO₂ with an oxide layer of 50% B and 50% Mo", "family": "dipole layers between amorphous silica and largely crystalline hafnia", "design": {"dopant": "Mo", "codopant": "B", "share": 50}, "added_cations_1e14_per_cm2": {"B": 3.63, "Mo": 3.63}, "method": "Learned potentials made this structure. NEP89 quenched the two films, and PET-MAD relaxed them, and then, with every mass set to 25 u, melted the middle of the stack at 5000 K, held it at 3200 K for 4.5 ps, cooled it to 1400 K in 9 ps and then to 100 K, and relaxed it. r²SCAN at 500 eV (PAW, Γ point, dipole correction) then relaxed it for up to 12 steps, towards 0.12 eV/Å. Atoms tagged 0 stayed where the potentials put them, and those tagged 2 moved as one body. The undoped stacks' and crystalline oxides' values were calculated beforehand in the DFT code, with the same PAW files. A threshold shift is the vacuum step of a blank, which is the same stack with a layer of HfO₂, less this stack's.", "check_against_measurements": "This method missed its check: for six elements, differences between mean shifts were 0.32 V off, where 0.25 was allowed and predicting no change gives 0.44. That supports a large change's direction, and not its size. The other quantities are unchecked. No measured shift was compared for B. No measured shift was compared for Mo.", "limits": "There is no silicon channel, gate metal or fixed charge, and the layer was put at the interface by hand. The potentials have no explicit long-range electrostatics. PET-MAD's energies favour large dipoles more than r²SCAN's do, so it probably exaggerates differences between layers. The slab's free faces can set its gap. The melt's height is fixed by an assumed volume for each oxide, which the added thickness mostly repeats.", "note": "This is one small glass. Its step scatters from glass to glass by 0.6 to 1.2 V, depending on the layer, so only the mean of many is a prediction. A state's shares are as the DFT code divides it among the atoms, and another division would give other shares.", "zero_of_the_shifts": "The blank only adds HfO₂ to HfO₂, which should shift nothing, yet its vacuum step lies 0.26 ± 0.05 V from that of the stack with no layer, for an unknown cause. So the zero of these shifts is unsure by about that much, and those from the blank were mostly more negative than the measured ones. This layer's mean shift is negative from the blank and positive from the stack with no layer, so the calculation doesn't show which way it moves a threshold.", "threshold_shift_of_all_cells_V": {"mean": -0.224, "standard_error": 0.072, "cells": 122, "mean_from_the_stack_with_no_layer": 0.048}, "r2SCAN": {"vacuum_step_hafnia_less_silica_eV": -2.195, "slab_gap_eV": 1.493, "highest_filled_state_shares": {"O": 0.95, "Si": 0.04, "Hf": 0.0, "B": 0.0, "Mo": 0.01}, "lowest_empty_state_shares": {"O": 0.38, "Si": 0.01, "Hf": 0.03, "B": 0.01, "Mo": 0.57}, "threshold_shift_V": 0.577, "largest_force_left_eV_per_angstrom": 0.108, "dopants": {"B": {"effective_coordination_number": 2.94, "oxygen_bond_angstrom": 1.366, "share_of_its_oxygens_on_Si": 0.42, "share_of_its_oxygens_on_Hf": 0.17}, "Mo": {"effective_coordination_number": 4.62, "oxygen_bond_angstrom": 1.825, "share_of_its_oxygens_on_Si": 0.26, "share_of_its_oxygens_on_Hf": 0.37}}, "Si_O_Si_bridges": 42, "oxygens_on_one_Si": 13, "O_O_bonds": 0}, "structure_from_the_learned_potentials": {"cell_angstrom": [10.5, 10.5, 30.0], "elements": "O O O O O O Si Si O Si Si O Si Si O O O Si O O O O O Si O Si O O O O O O Si O O Si Si Si O Si O O O O Si O O O Si O O Si Si Si O Si O O O Si O Si O O O Si O O O Si O O O Hf O Hf O O Hf O O O O O Hf Hf O O O O O O Hf O Hf O O O O Hf O O O O O O Hf Hf Hf Hf O O Hf O O O Hf Hf O O O Hf O O O Hf Hf Hf O Hf O O O Hf Hf O O Hf O O O O O Hf O O O O B O O O O O O O O O O Mo B Mo O O O B O Mo B Mo", "tags": "01001011010111000000111110000110010111011001010100001110001000111111111121122112221212221211211211112221111212112222212221212222212112111211211111111111111111111111111111", "positions_angstrom": [[6.141, 8.973, 7.496], [9.96, 3.806, 13.456], [9.391, 1.949, 9.256], [10.166, 5.298, 6.45], [0.592, 7.728, 10.144], [6.963, 2.756, 8.609], [8.385, 3.215, 9.417], [9.47, 0.857, 15.484], [1.742, 6.793, 5.678], [4.622, 8.547, 10.532], [8.683, 5.002, 7.056], [9.019, 0.64, 11.322], [8.549, 3.54, 12.668], [3.614, 9.825, 12.968], [5.403, 3.307, 6.651], [3.148, 7.397, 7.855], [1.824, 9.548, 8.179], [3.17, 6.574, 6.45], [3.683, 3.306, 8.629], [4.172, 9.455, 9.246], [6.148, 8.95, 10.893], [7.883, 2.147, 13.143], [9.275, 6.182, 11.579], [3.569, 1.532, 12.026], [4.514, 6.95, 10.326], [0.199, 6.823, 6.2], [8.494, 9.266, 6.772], [4.538, 7.1, 5.722], [6.724, 8.22, 5.201], [3.32, 2.911, 12.867], [1.673, 3.415, 14.9], [7.877, 6.436, 6.835], [0.592, 8.653, 8.766], [2.416, 0.451, 12.316], [10.077, 9.801, 9.25], [9.055, 0.427, 9.719], [10.054, 7.617, 11.4], [7.314, 8.746, 11.977], [7.638, 0.006, 9.01], [7.697, 6.004, 12.008], [10.272, 10.326, 16.436], [3.407, 5.007, 6.702], [8.854, 4.558, 8.63], [3.78, 1.996, 10.508], [5.357, 8.448, 6.139], [7.591, 4.79, 13.07], [4.016, 9.436, 6.481], [4.739, 0.564, 12.647], [8.147, 7.855, 5.99], [7.968, 3.675, 6.371], [6.979, 1.038, 6.663], [7.304, 10.127, 7.484], [3.116, 2.902, 14.441], [5.291, 5.575, 10.114], [7.423, 9.974, 13.011], [4.506, 4.257, 7.618], [0.11, 7.644, 7.602], [5.345, 5.358, 8.531], [7.116, 7.329, 12.751], [3.329, 9.028, 7.93], [9.567, 7.525, 5.222], [6.842, 2.643, 6.999], [8.465, 3.51, 11.022], [9.67, 0.49, 13.931], [3.612, 8.746, 11.749], [8.485, 0.674, 12.832], [4.533, 4.249, 10.686], [2.35, 9.247, 13.971], [6.782, 5.71, 10.707], [0.468, 4.492, 14.562], [8.752, 8.591, 11.206], [1.216, 5.769, 13.851], [10.277, 3.609, 24.797], [0.934, 9.297, 17.65], [3.919, 7.773, 20.274], [10.276, 10.299, 23.272], [5.026, 9.181, 22.984], [6.967, 5.261, 21.16], [8.507, 4.109, 20.208], [5.025, 6.459, 22.785], [5.026, 3.929, 22.975], [6.774, 3.61, 24.795], [3.417, 10.342, 21.203], [8.526, 9.184, 22.979], [5.142, 9.416, 20.276], [6.776, 5.048, 23.265], [10.278, 6.415, 24.737], [10.274, 1.166, 24.749], [7.067, 2.539, 20.576], [1.525, 9.179, 22.98], [7.932, 8.777, 16.617], [3.159, 5.551, 21.146], [1.525, 7.707, 24.369], [1.689, 9.079, 19.613], [5.016, 2.158, 20.644], [8.527, 3.934, 22.983], [4.27, 3.774, 15.162], [10.293, 7.813, 21.009], [8.584, 6.045, 19.242], [2.641, 4.244, 19.685], [5.033, 1.208, 22.788], [8.526, 6.462, 22.782], [3.273, 8.855, 24.799], [6.537, 7.807, 20.74], [4.733, 4.063, 19.969], [0.83, 0.715, 18.664], [9.996, 2.144, 18.007], [1.526, 2.46, 24.374], [5.18, 6.176, 20.559], [5.025, 7.708, 24.372], [2.598, 2.014, 17.165], [8.994, 3.895, 18.239], [10.278, 5.046, 23.266], [3.276, 6.413, 24.741], [1.53, 6.456, 22.783], [10.274, 8.856, 24.796], [3.276, 10.293, 23.271], [8.498, 7.096, 20.871], [6.775, 6.416, 24.74], [6.776, 8.857, 24.798], [8.527, 1.214, 22.788], [1.603, 0.534, 20.513], [1.528, 3.927, 22.979], [8.044, 6.246, 16.706], [3.277, 3.607, 24.796], [3.277, 5.045, 23.266], [8.525, 7.712, 24.367], [5.027, 2.462, 24.37], [3.278, 1.165, 24.74], [8.447, 0.928, 20.643], [1.522, 1.207, 22.791], [3.426, 7.004, 14.474], [3.226, 4.239, 17.741], [6.776, 10.3, 23.273], [10.099, 5.759, 17.82], [10.23, 0.029, 21.183], [1.075, 3.513, 18.136], [8.526, 2.461, 24.374], [3.45, 1.296, 14.935], [9.705, 2.416, 20.164], [6.78, 1.167, 24.748], [9.93, 5.065, 21.206], [5.488, 10.385, 16.422], [1.664, 7.297, 20.641], [6.702, 10.443, 21.176], [10.424, 5.096, 15.962], [5.143, 2.335, 16.893], [1.051, 7.894, 15.751], [5.085, 3.481, 16.203], [4.722, 8.979, 14.064], [10.322, 7.724, 17.963], [7.878, 0.831, 15.936], [2.912, 9.894, 17.053], [8.386, 0.579, 18.565], [4.841, 0.819, 19.272], [0.344, 7.968, 12.786], [1.322, 5.899, 19.251], [5.528, 7.236, 15.536], [5.718, 6.355, 18.427], [7.221, 10.128, 17.272], [4.002, 3.202, 9.951], [1.619, 7.607, 14.16], [6.086, 4.429, 16.457], [2.707, 2.38, 20.411], [9.949, 2.299, 16.022], [4.54, 7.792, 14.638], [6.253, 9.296, 18.575], [3.933, 0.798, 16.615], [2.291, 3.292, 17.494], [6.343, 6.174, 16.786]]}, "structure_after_r2SCAN": {"cell_angstrom": [10.5, 10.5, 30.0], "elements": "O O O O O O Si Si O Si Si O Si Si O O O Si O O O O O Si O Si O O O O O O Si O O Si Si Si O Si O O O O Si O O O Si O O Si Si Si O Si O O O Si O Si O O O Si O O O Si O O O Hf O Hf O O Hf O O O O O Hf Hf O O O O O O Hf O Hf O O O O Hf O O O O O O Hf Hf Hf Hf O O Hf O O O Hf Hf O O O Hf O O O Hf Hf Hf O Hf O O O Hf Hf O O Hf O O O O O Hf O O O O B O O O O O O O O O O Mo B Mo O O O B O Mo B Mo", "tags": "01001011010111000000111110000110010111011001010100001110001000111111111121122112221212221211211211112221111212112222212221212222212112111211211111111111111111111111111111", "positions_angstrom": [[6.141, 8.973, 7.496], [9.71, 3.739, 13.475], [9.391, 1.949, 9.256], [10.166, 5.298, 6.45], [0.519, 7.711, 10.145], [6.963, 2.756, 8.609], [8.372, 3.21, 9.399], [8.87, 0.713, 15.504], [1.742, 6.793, 5.678], [4.488, 8.515, 10.539], [8.683, 5.002, 7.056], [8.984, 0.626, 11.326], [8.334, 3.516, 12.629], [3.271, 9.819, 12.942], [5.403, 3.307, 6.651], [3.148, 7.397, 7.855], [1.824, 9.548, 8.179], [3.17, 6.574, 6.45], [3.683, 3.306, 8.629], [4.172, 9.455, 9.246], [6.015, 8.869, 10.878], [7.625, 2.129, 13.039], [9.156, 6.165, 11.553], [3.064, 1.548, 12.066], [4.338, 6.922, 10.319], [0.199, 6.823, 6.2], [8.494, 9.266, 6.772], [4.538, 7.1, 5.722], [6.724, 8.22, 5.201], [2.576, 2.803, 12.997], [1.195, 3.433, 15.175], [7.877, 6.436, 6.835], [0.592, 8.653, 8.766], [2.041, 0.314, 12.132], [10.077, 9.801, 9.25], [9.052, 0.425, 9.718], [9.916, 7.604, 11.345], [7.198, 8.714, 11.929], [7.638, 0.006, 9.01], [7.584, 6.011, 12.006], [9.578, 10.121, 16.435], [3.407, 5.007, 6.702], [8.854, 4.558, 8.63], [3.393, 2.133, 10.61], [5.357, 8.448, 6.139], [7.409, 4.781, 13.031], [4.016, 9.436, 6.481], [4.256, 0.686, 12.82], [8.147, 7.855, 5.99], [7.968, 3.675, 6.371], [6.979, 1.038, 6.663], [7.304, 10.127, 7.484], [2.568, 2.808, 14.587], [5.185, 5.587, 10.111], [7.198, 9.998, 12.887], [4.506, 4.257, 7.618], [0.11, 7.644, 7.602], [5.345, 5.358, 8.531], [7.064, 7.34, 12.782], [3.329, 9.028, 7.93], [9.567, 7.525, 5.222], [6.842, 2.643, 6.999], [8.359, 3.512, 10.994], [9.322, 0.466, 13.986], [3.454, 8.756, 11.722], [8.281, 0.676, 12.761], [4.429, 4.27, 10.707], [2.034, 9.255, 13.975], [6.662, 5.769, 10.709], [0.051, 4.51, 14.649], [8.616, 8.574, 11.125], [0.821, 5.786, 13.994], [9.323, 3.69, 24.809], [0.269, 9.231, 17.668], [3.035, 7.76, 20.203], [9.321, 10.38, 23.284], [4.072, 9.262, 22.996], [6.05, 5.304, 21.156], [7.562, 4.144, 20.166], [4.071, 6.54, 22.797], [4.072, 4.011, 22.987], [5.82, 3.691, 24.806], [2.609, 10.45, 21.181], [7.571, 9.266, 22.991], [4.274, 9.364, 20.249], [5.821, 5.129, 23.277], [9.324, 6.496, 24.749], [9.319, 1.247, 24.76], [6.117, 2.572, 20.5], [0.571, 9.26, 22.992], [7.154, 8.63, 16.832], [2.251, 5.572, 21.169], [0.571, 7.788, 24.38], [0.828, 9.086, 19.723], [4.054, 2.064, 20.603], [7.572, 4.015, 22.995], [3.803, 3.695, 15.142], [9.371, 7.846, 20.997], [7.709, 6.071, 19.197], [1.767, 4.226, 19.705], [4.079, 1.289, 22.8], [7.572, 6.543, 22.794], [2.318, 8.936, 24.811], [5.611, 7.835, 20.801], [3.828, 4.026, 20.022], [0.008, 0.713, 18.683], [9.17, 2.159, 18.061], [0.572, 2.541, 24.385], [4.271, 6.169, 20.538], [4.071, 7.79, 24.383], [1.915, 2.025, 17.395], [8.166, 3.902, 18.226], [9.324, 5.127, 23.277], [2.322, 6.494, 24.753], [0.576, 6.538, 22.795], [9.32, 8.938, 24.808], [2.321, 10.375, 23.282], [7.603, 7.085, 20.849], [5.821, 6.497, 24.752], [5.822, 8.939, 24.809], [7.573, 1.295, 22.8], [0.69, 0.515, 20.528], [0.573, 4.008, 22.991], [7.489, 6.179, 16.661], [2.323, 3.688, 24.808], [2.322, 5.126, 23.278], [7.571, 7.793, 24.379], [4.073, 2.543, 24.382], [2.324, 1.246, 24.752], [7.504, 0.992, 20.637], [0.568, 1.288, 22.802], [3.046, 6.995, 14.421], [2.38, 4.321, 17.762], [5.822, 10.381, 23.284], [9.329, 5.708, 17.797], [9.283, 0.083, 21.191], [0.267, 3.498, 18.151], [7.572, 2.542, 24.386], [2.835, 1.291, 15.227], [8.773, 2.478, 20.225], [5.826, 1.248, 24.76], [8.915, 5.16, 21.223], [4.789, 10.346, 16.518], [0.728, 7.273, 20.668], [5.667, 10.6, 21.174], [9.83, 5.067, 15.98], [4.549, 2.374, 17.02], [0.687, 7.953, 15.817], [4.539, 3.455, 16.25], [4.401, 8.96, 14.046], [9.691, 7.642, 17.939], [7.253, 0.606, 15.849], [2.26, 9.85, 17.255], [7.598, 0.668, 18.554], [3.83, 0.824, 19.04], [0.109, 7.98, 12.775], [0.411, 5.819, 19.352], [5.043, 7.226, 15.586], [5.0, 6.393, 18.464], [6.498, 10.104, 17.271], [3.838, 3.248, 9.989], [1.263, 7.629, 14.222], [5.461, 4.48, 16.53], [1.832, 2.364, 20.45], [9.244, 2.157, 16.106], [4.148, 7.794, 14.61], [5.569, 9.441, 18.721], [3.272, 0.813, 16.976], [1.505, 3.32, 17.505], [5.784, 6.198, 16.87]]}, "run_times": ["melt and quench of 2 cells with the learned potential PET-MAD, 64 runs (170 atoms): 2,168 to 5,358 s each on 4 vCPUs (AMD EPYC, Intel Xeon).", "r²SCAN relaxation, 128 runs (170 atoms): 112 to 1,341 s each on 16 vCPUs (AMD EPYC, Intel Xeon).", "HSE06 single point, 4 runs (170 atoms): 652 to 922 s each on 16 vCPUs (AMD EPYC, Intel Xeon)."]}